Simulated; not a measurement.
{"formula": "Na2CaFeO4", "space_group": "I-4", "property": "magnetic ground state among collinear orders", "method": {"name": "r²SCAN+U (U = 2.5 eV on Fe)", "program": "dft", "known_error": "On oxides and halides with a U in our tests, it told rightly whether a magnet has a net moment or is an antiferromagnet in 158 of 184, missed measured ordered moments by 0.3 μB on average, and gave an order to 10 of 11 that really have none. Its competing phases and elements may have used any of our builds. Put on one zero, their energies agreed within 0.13 meV per atom in nine of ten, but about one magnetic run in fifty ended in another state."}, "notes": ["The moments are spins alone, and a site's is that within a sphere whose radius is about 0.4 of its atom's shortest bond.", "In our tests on oxides, the gap in r²SCAN with a U missed measured ones by 0.5 eV on average, and was about as often too wide as too narrow."], "caution": "Some of these results are doubtful; see the notes after them.", "values": {"magnetic_order": "antiferromagnetic", "kind_of_order_is_decided_in_this_method": true, "net_moment_μB_per_formula_unit": 0.0, "site_moments_μB": {"Fe": [3.05, -3.05], "O": [0.1, -0.1]}, "list_of_orders": [{"order": "the ground state's order (spins opposed in half of the Fe–Fe pairs at 5.24 Å, all at 5.58 Å and all at 6.91 Å)", "energy_meV_per_magnetic_atom": -12.0}, {"order": "spins opposed in half of the Fe–Fe pairs at 5.24 Å, all at 5.58 Å and none at 6.91 Å", "energy_meV_per_magnetic_atom": -12.0}, {"order": "spins opposed in half of the Fe–Fe pairs at 5.24 Å, half at 5.58 Å and all at 6.91 Å", "energy_meV_per_magnetic_atom": -7.1}, {"order": "spins opposed in all of the Fe–Fe pairs at 5.24 Å, none at 5.58 Å and none at 6.91 Å", "energy_meV_per_magnetic_atom": -3.5}, {"order": "parallel spins", "energy_meV_per_magnetic_atom": 0}]}, "structure": {"cell": {"a": 5.579, "c": 6.91}, "sites": [["Na", "2a", 0, 0, 0], ["Na", "2c", 0, 0.5, 0.25], ["Ca", "2b", 0, 0, 0.5], ["Fe", "2d", 0, 0.5, 0.75], ["O", "8g", 0.2109, 0.2855, 0.6573]], "relaxed_in": "r²SCAN+U (U = 2.5 eV on Fe)", "starting_structure": "a calculated one from the Alexandria database"}, "ground_state": {"method": "r²SCAN+U", "program": "dft", "energy_above_hull_meV_per_atom": 91}, "notes_on_the_results": {"notes": ["By their coarse meshes of k-points, the list's energies can be several meV off.", "Spins are opposed in half of the Fe–Fe pairs at 5.24 Å and in all at 5.58 Å. The spins form (111) layers 1.7 Å apart, two up and two down.", "This is the lowest state found from seven collinear starts. The list's distances and energies, per Fe, are from rougher runs with fewer k-points, on the structure relaxed from parallel spins. With the full k-points, and relaxed only where that promised a gain, this state lies 12.0 meV per Fe below parallel spins. Relaxing this order promised next to no gain, so its structure is the one to which the parallel start relaxed. The list leaves out further states, from −1.8 up.", "The electrons with a U may settle in several states, and this is the lowest that a search found in this cell."]}}